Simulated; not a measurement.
{"formula": "CaIn2F8", "space_group": "C2/m", "property": "point defect", "of": {"defect": "interstitial In"}, "method": {"name": "r²SCAN supercell at one k-point, searched from several starting structures in PBEsol, relaxed in VASP, given its energies by single points in our DFT code, corrected for its size, and set against HSE06's band edges", "program": "VASP 6.6.1 for the supercells' structures, with our DFT code for their energies, our DFT code for the band edges and the permittivity, and pydefect 0.10.1 for the correction", "known_error": "This sort of defect wasn't checked systematically, but donors' levels deeper than 0.1 eV were 0.4 eV from measured ones on average, and anion vacancies' 0.6 eV; formation energies were 0.5 eV off for Schottky and Frenkel pairs, nearly all in halides, and a like calculation of neutral oxygen vacancies was 0.8 eV off. All those tests but the oxygen vacancies' had VASP's energies for the supercells, and not our DFT code's. The cells weren't relaxed again in our DFT code, which would usually change the energies only slightly. A capture's relaxation and emission peak are more sensitive to that."}, "notes": ["Charges from +3 to +1 were calculated, in a supercell of 88 atoms whose images lie 11.5 Å apart. There, at one mean-value k-point, away from Γ, VASP relaxed eight defect structures with PBEsol, and then, with r²SCAN, the best at each charge that the defect held. A relaxation stops, often at its first step in the second functional, once it is predicted to gain under 4 meV more in the first or 8 meV in the second, and that gain is counted. One that runs out of steps may have up to 50 meV left. The size correction (after Kumagai and Oba) uses a static permittivity of 5.0 to 10.6 by axis.", "The remaining notes are on the crystal's structure and ground state.", "The gap of a halide in r²SCAN is typically 25 to 35% too narrow, by our tests."], "caution": "Some of these results are doubtful; see the notes after them.", "values": {"host_band_gap_eV": 6.9, "stable_charges": [3, 1], "further_charges_may_be_stable": true, "transition_levels": [{"charges": "+3/+1", "above_valence_band_eV": 4.59, "below_conduction_band_eV": 2.31}], "formation_energy_with_fermi_level_at_valence_band_top_eV": {"+3": -13.47, "+2": -8.73, "+1": -4.29}, "formation_energy_with_fermi_level_in_mid_gap_eV": -3.12, "growth_for_these_energies": {"favours_the_defect": "most", "chemical_potentials_from_elements_at_0_K_eV": {"In": -0.05}, "in_equilibrium_with": ["the phases into which the crystal would decompose, in its place", "solid InF₃ from the Materials Project", "solid InF₂ from Alexandria"]}, "opposite_growth": {"chemical_potentials_from_elements_at_0_K_eV": {"In": -7.95}, "in_equilibrium_with": ["the phases into which the crystal would decompose, in its place", "F₂ gas at 1000 K and 1 bar", "solid InF₃ from the Materials Project"], "adds_to_formation_energy_eV": 7.9}, "capture_of_a_carrier": {"charge_before": 1, "captures": "hole", "zero_phonon_line_eV": 4.43, "relaxation_energy_eV": 1.71, "mean_phonon_energy_meV": 38, "huang_rhys_factor": 44.9, "classical_barrier_to_nonradiative_capture_eV": 1.08, "emission_peak_if_radiative_eV": 2.72, "emission_width_at_300_K_eV": 0.76}}, "structure": {"cell": {"a": 8.886, "b": 6.689, "c": 5.512, "beta": 103.21}, "sites": [["Ca", "2a", 0, 0, 0], ["In", "4i", 0.3192, 0, 0.5561], ["F", "4i", 0.1883, 0, 0.811], ["F", "4i", 0.438, 0, 0.2683], ["F", "8j", 0.1433, 0.1921, 0.3206]], "relaxed_in": "r²SCAN", "starting_structure": "a calculated one from the Alexandria database"}, "ground_state": {"method": "r²SCAN", "program": "our DFT code", "energy_above_hull_meV_per_atom": 33, "magnetic_order": "none"}, "notes_on_the_results": {"notes": ["Aligned by the mean electrostatic potential, HSE06's valence-band top lies 1.09 eV below r²SCAN's, and its conduction-band bottom 0.37 eV above r²SCAN's, whose gap is 5.45 eV with the supercell's settings. Unless it is said below, a deep level stays put while those edges move, so its depth changes by that edge's shift.", "The formation energies and levels are from single points in our DFT code with r²SCAN, at the same k-point, on the structures that VASP relaxed: the perfect cell's and the defect's at charges of +3, +2 and +1. The elements' energies are our DFT code's too, as the chemical potentials are. The structures, the spins, the orbitals that decide which states count, the band masses and the relaxation that follows a capture are VASP's. So are r²SCAN's own gap and band edges above, and the energy by which the perfect crystal traps a carrier, which therefore compares only roughly with the energies here.", "The level (+3/+1) takes more than one electron at once (negative U), and there the charge +2 lies 0.16 eV higher. It isn't known whether the defect can turn negative.", "At a charge of +3, it has 6 F at 2.05 to 2.24 Å, and one Ca atom has moved 1.7 Å away from it. At a charge of +1, it has 6 F at 2.47 to 2.93 Å, and one Ca atom has moved 1.6 Å away from it.", "These energies put the crystal 33 meV per atom above its competing phases of other formulas, so it is taken as level with them, which narrows the chemical potentials' range or fixes them. From its element at 0 K, whatever else that would form, it costs 0.05 eV less.", "At a charge of +1 the defect can capture a hole from the valence-band top, which frees 4.43 eV. The atoms then move, by 4.7 amu^½ Å in mass-weighted distance, and give 1.71 eV to phonons, so the emission peaks at 2.72 eV. Of that relaxation, 0.58 eV is the correction for the cell's size, mostly for the ions' polarisation beyond it. The motion and its forces are only those within the cell. By the forces that set off that motion, the phonons' mean energy is 38 meV, and so the Huang–Rhys factor is 45. That makes the band 0.60 eV wide at half its height in the cold, and 0.76 eV at 300 K. The two states' parabolas cross 1.1 eV up, which is the classical barrier to capture without light. Any error in HSE06's gap passes into these energies. This capture is at the level (+2/+1), 4.43 eV above the valence-band top and 2.47 eV below the conduction-band bottom. That isn't among the levels above, since the state at a charge of +2 misses being stable by 0.16 eV where it comes nearest. In that state, with one unpaired electron and 58% of the atoms' spin on one In, it has 5 F at 2.19 to 2.31 Å, and one Ca atom has moved 1.7 Å away from it. Stiff modes rule the phonons' mean energy, so the Huang–Rhys factor is a lower bound. The hole is taken from its band's edge, though by this method it first traps itself in this crystal, by 1.89 eV, which would lower the zero-phonon line by as much. In our tests in GaN, this method's emission peaks were 0.15 to 0.9 eV too low.", "These further numbers aren't settled. With a calculated band mass of 0.57 free-electron masses, a hydrogen-like model would bind the electron at a charge of 0 by roughly 0.16 eV.", "No charge more negative than +1 was calculated. The defect may rearrange again to take more carriers, so which of those are stable isn't known.", "These numbers aren't settled, and are only for information. With the Fermi level at the valence-band top, the formation energy came out at 2.45 eV or less at a charge of 0. A bound isn't a run's energy, but that of the next charge with a weakly bound carrier added.", "F₂ is taken as no richer than at 1000 K and 1 bar, and all else is at 0 K. With the Fermi level less than 4.49 eV above the valence-band top its energy is below zero, so it would form until it had pushed the Fermi level back.", "The size correction reaches 2.6 eV, so the energy at a charge of +3 is less sure. Each charge's spin was chosen at a k-point that splits degenerate levels, and in PBEsol unless another came close there, so a higher one may be the true one. Only its likeliest places were calculated, so a lower one may have been missed. Only the nearest neighbours are listed, so longer bonds may be left out. HSE06 often makes so wide a gap too narrow, by a few tenths of an eV or, in the widest, by over 2 eV, so levels may lie further from one edge or both than is given, and one just inside the true gap may be missed. The edges' error also passes into the formation energies of charged states, and of those with a shallow or localised carrier."]}, "run_times": {"this_property": ["Our DFT code, r²SCAN single point (11 atoms, 60 k-points): 13 s on 4 vCPUs (Intel Xeon).", "Our DFT code, HSE06 single point (11 atoms, 36 k-points): 15 s on 16 vCPUs (AMD EPYC).", "Our DFT code, r²SCAN single point with band energies (11 atoms, 147 k-points, bands at 4 k-points): 11 s on 4 vCPUs (Intel Xeon).", "Our DFT code, r²SCAN DFPT Γ-point phonons, permittivity and Born charges with their ground state (11 atoms, 60 k-points, further k-points of its own for the field's response): 20 s on 16 vCPUs (AMD EPYC).", "pydefect, finite-size charge corrections, 13 runs: 2 to 3 s each on 4 vCPUs (AMD EPYC), summing to 30 s.", "Our DFT code, r²SCAN single point, 4 runs (1 k-point): from 24 s (89 atoms, charged cell) to 83 s (89 atoms, spin-polarised, charged cell) on 4 vCPUs (Intel Xeon), summing to 2.9 min.", "Its runs, timed or not, include those on the perfect crystal, and any on an element, but not those behind its hull of competing phases."]}}